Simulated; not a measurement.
{"formula": "Sr2CaMoO6", "space_group": "P2_1/c", "property": "elastic stiffness", "method": {"name": "r²SCAN, from the stresses under strains of about 1% with the atoms relaxed, at 0 K", "program": "dft", "known_error": "In our tests of r²SCAN on semiconductors and insulators without moments, the bulk modulus was typically 6% from the measured one (167 crystals), and the shear modulus 4%, mostly too high (57)."}, "notes": ["The constants are the independent ones, in Voigt's notation, with x along a and y in the plane of a and b.", "The first three moduli are a polycrystal's, as Hill's means of Reuss's and Voigt's bounds, and they give the sound speeds and the Debye temperature. The hydrostatic bulk modulus is a single crystal's, in the limit of zero pressure. The minimum conductivity is Cahill's estimate of what vibrations alone would carry in the same solid fully disordered, at high temperature, and isn't the crystal's.", "An elastically stable crystal can still have unstable vibrations.", "The remaining notes are on the crystal's structure and ground state.", "The gap in r²SCAN is typically 20 to 30% too narrow, by our tests."], "values": {"bulk_modulus_GPa": 126, "shear_modulus_GPa": 63.1, "young_modulus_GPa": 162, "poisson_ratio": 0.29, "elastically_stable": true, "elastic_constants_GPa": {"C11": 203, "C12": 102, "C13": 81.6, "C22": 194, "C23": 72.1, "C33": 226, "C44": 68.6, "C55": 60.7, "C66": 70.2, "C15": -2.2, "C25": 8.7, "C35": -11.4, "C46": 6.7}, "density_g_per_cm3": 4.9, "hydrostatic_bulk_modulus_GPa": 126, "bulk_modulus_bounds_GPa": [126, 126], "shear_modulus_bounds_GPa": [61.9, 64.4], "universal_anisotropy_index": 0.2, "bulk_over_shear_modulus": 2.0, "young_moduli_along_x_y_z_GPa": [139, 135, 184], "linear_compressibilities_along_x_y_z_per_TPa": [2.41, 2.9, 2.64], "longitudinal_sound_speed_km_per_s": 6.55, "transverse_sound_speed_km_per_s": 3.59, "mean_sound_speed_km_per_s": 4.0, "debye_temperature_K": 497, "minimum_lattice_thermal_conductivity_W_per_m_K": 1.3}, "structure": {"cell": {"a": 5.749, "b": 5.871, "c": 9.979, "beta": 124.98}, "sites": [["Sr", "4e", 0.2583, 0.044, 0.7486], ["Ca", "2a", 0, 0, 0], ["Mo", "2d", 0.5, 0, 0.5], ["O", "4e", 0.191, 0.0268, 0.2733], ["O", "4e", 0.2714, 0.687, 0.04], ["O", "4e", 0.3644, 0.2322, 0.0475]], "relaxed_in": "r²SCAN", "starting_structure": "a measured one from the Crystallography Open Database"}, "ground_state": {"method": "r²SCAN", "program": "dft", "energy_above_hull_meV_per_atom": 0, "magnetic_order": "none"}, "run_times": {"this_property": ["r²SCAN relaxation in a fixed cell for the elastic constants, 9 runs (20 atoms, 72 k-points): from 13 s (4 steps) to 21 s (5 steps) on 16 vCPUs (AMD EPYC), summing to 2.5 min."]}}